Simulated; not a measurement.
{"formula": "K2Na4Be2O5", "space_group": "P4_2/mnm", "property": "point defect", "of": {"defect": "Mn on Na's site", "site_is_one_of": [["Na", "4d", 0, 0.5, 0.25], ["Na", "4e", 0, 0, 0.2256]]}, "method": {"name": "r²SCAN supercell at one k-point, searched from several starting structures in PBEsol, corrected for its size, and set against HSE06's band edges", "program": "VASP 6.6.1, with our DFT code for the band edges and the permittivity, and pydefect 0.10.1 for the correction", "known_error": "Twenty-nine levels of Ti to Cu, nearly all in tetrahedral semiconductors, were 0.2 eV from measured ones on average, but both in gaps of over 3.5 eV were 0.8 too high; formation energies were 0.5 eV off for Schottky and Frenkel pairs, nearly all in halides, and a like calculation of neutral oxygen vacancies was 0.8 eV off."}, "notes": ["Charges from +4 to 0 were calculated, in a supercell of 104 atoms whose images lie 11.8 Å apart. There, at one mean-value k-point, away from Γ, VASP relaxed 32 defect structures with PBEsol, and then, with r²SCAN, the best at each charge that the defect held. A relaxation stops, often at its first step in the second functional, once it is predicted to gain under 4 meV more in the first or 8 meV in the second, and that gain is counted. One that runs out of steps may have up to 50 meV left. The size correction (after Kumagai and Oba) uses a static permittivity of 6.4 to 7.3 by axis.", "Only the nearest neighbours are listed, so longer bonds may be left out.", "The remaining notes are on the crystal's structure and ground state.", "The gap in r²SCAN is typically 20 to 30% too narrow, by our tests."], "caution": "Some of these results are doubtful; see the notes after them.", "values": {"stable_charges": null, "transition_levels": null, "formation_energy_with_fermi_level_at_valence_band_top_eV": null, "formation_energy_with_fermi_level_in_mid_gap_eV": null}, "structure": {"cell": {"a": 5.923, "c": 9.948}, "sites": [["K", "4f", 0.32, 0.32, 0], ["Na", "4d", 0, 0.5, 0.25], ["Na", "4e", 0, 0, 0.2256], ["Be", "4g", 0.1873, 0.8127, 0], ["O", "2a", 0, 0, 0], ["O", "8j", 0.2257, 0.2257, 0.3619]], "relaxed_in": "r²SCAN", "starting_structure": "a calculated one from the Materials Project"}, "ground_state": {"method": "r²SCAN", "program": "our DFT code", "energy_above_hull_meV_per_atom": 0, "magnetic_order": "none"}, "notes_on_the_results": {"notes": ["The band edges are HSE06's, by our DFT code, 4.1 eV apart. Aligned by the mean electrostatic potential, HSE06's valence-band top lies 0.80 eV below r²SCAN's, and its conduction-band bottom 0.18 eV above r²SCAN's, whose gap is 3.17 eV with the supercell's settings. Unless it is said below, a deep level stays put while those edges move, so its depth changes by that edge's shift.", "The defect's levels aren't settled, since at a charge of +4 a run didn't finish or didn't settle.", "The study goes on without counting those runs of the defect, so none of the numbers below is settled. As the Fermi level rises through the gap, the defect's charge goes from +2 to +1, then 0. (+2/+1) lies 0.80 eV above the valence-band top and 3.34 eV below the conduction-band bottom. (+1/0) isn't settled: at a charge of 0, a further electron may well be held like the one before it, but this method can't show by how much. It isn't known whether the defect can turn negative.", "At a charge of +2, with four unpaired electrons and 94% of the atoms' spin on one Mn, it has 4 O at 1.94 Å, where Na had 4 O at 2.38 Å. At a charge of +1, with five unpaired electrons and 95% of the atoms' spin on one Mn, it has 4 O at 2.11 Å, where Na had 4 O at 2.38 Å.", "Formation energy, not settled: −0.19 eV with the Fermi level in mid-gap (−3.07 eV at the valence-band top and 1.74 eV or less at the conduction-band bottom), under the conditions of growth that favour the defect most, with chemical potentials, counted from the elements at 0 K, of 0.00 eV for Mn and −0.17 eV for Na, in equilibrium with elemental Mn, solid K₄Be₃O₅ from the Materials Project, solid Na₂MnO₂ (structure by analogy) and solid KNa₅Be₈O₁₁ (structure by analogy). Where the energy is below zero, the defect would form until it had moved the Fermi level.", "At a charge of +2 the defect can capture an electron from the conduction-band bottom, which frees 3.34 eV. Its luminescence isn't settled, since its levels aren't, so these numbers are only for information. The atoms then move, by 2.5 amu^½ Å in mass-weighted distance, and give 1.41 eV to phonons, so the emission peaks at 1.94 eV. Of that relaxation, 0.40 eV is the correction for the cell's size, mostly for the ions' polarisation beyond it. The motion and its forces are only those within the cell. By the forces that set off that motion, the phonons' mean energy is 72 meV, and so the Huang–Rhys factor is 20. That makes the band 0.75 eV wide at half its height in the cold, and 0.80 eV at 300 K. The two states' parabolas cross 0.67 eV up, which is the classical barrier to capture without light. Any error in HSE06's gap passes into these energies.", "At a charge of +4 and +2 at least one starting structure didn't settle, or rearranged the whole cell, and is left out. It didn't settle on every site, so a lower one may have been missed. Where Mn has a partly filled d or f shell, its levels are less sure, since r²SCAN misplaces such a shell. At a charge of +4 a state with four unpaired electrons lay lowest in PBEsol, but had some of its charge in a band. So the one that was kept, with two unpaired electrons, may be an excited state, and that charge more stable than it seems.", "These further numbers aren't settled. By r²SCAN's own states, at +4, +3, +2, +1 and 0, (+1/0) lies 3.23 eV inside the conduction band. A level so far inside a band says little of the defect, since one of its two states is then far from the lowest at its charge."]}, "run_times": {"this_property": ["Our DFT code, r²SCAN single point (26 atoms, 36 k-points): 16 s on 4 vCPUs (Intel Xeon).", "Our DFT code, HSE06 single point with band energies (26 atoms, 18 k-points, bands at 1 k-point): 33 s on 16 vCPUs (AMD EPYC).", "Our DFT code, r²SCAN single point with band energies (26 atoms, 75 k-points, bands at 4 k-points): 12 s on 4 vCPUs (Intel Xeon).", "Our DFT code, r²SCAN DFPT Γ-point phonons, permittivity and Born charges with their ground state (26 atoms, 36 k-points, further k-points of its own for the field's response): 37 s on 16 vCPUs (AMD EPYC).", "pydefect, finite-size charge corrections, 28 runs: 2 to 3 s each on 4 vCPUs (AMD EPYC), summing to 62 s.", "Its runs, timed or not, include those on the perfect crystal, and any on an element, but not those behind its hull of competing phases."]}}